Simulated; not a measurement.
{"fragment": "Co(EtCp)2", "formula": "CoC14H18", "covered_by": "CH3CH(CH2)CH3*, 3 in the cell, or 1.9 a nm²", "abbreviations": {"CH3CH(CH2)CH3": "isobutyl, C4H9", "EtCp": "ethylcyclopentadienyl, C7H9"}, "face": "CoAl(110)", "about": "Part of a network of reactions for the thermal atomic layer deposition of CoAl on itself. The slab was cut from the crystal at rev-vdW-DF2's lattice (a = 2.839 Å), and is 6.2 Å thick, with its lowest 50% of atoms held and Al and Co outermost. It's the face that NiAl and RhAl have lowest in rev-vdW-DF2, and its surface energy is 5% above that of CoAl's own lowest, (210), at the middle of the film's range of chemical potentials. In rev-vdW-DF2's tests of this slab with Cl, CO and an adatom, a finer k-mesh than the energies' moved an energy of adsorption by up to 0.02 eV (0.8%), a wider cell (where the site was the same) by 0.006 eV (0.3%), and more held layers by 0.04 eV (1.9%), where the percentages are of those energies' mean size. The clean slab has no moment in rev-vdW-DF2, but r²SCAN+rVV10 has a magnetic state that is 41 meV an atom lower, which isn't used.", "method": "Plane-wave PAW DFT in our DFT code. rev-vdW-DF2 made the structures and vibrations, from starts that learned potentials proposed, and r²SCAN+rVV10, optB88-vdW and RPBE are single points on those structures. optB88-vdW is close kin to rev-vdW-DF2, so their agreement shows little. RPBE has no dispersion, so it binds large fragments too weakly, to the slab and to each other. A star marks what is adsorbed. Energies are electronic, with no zero-point energy unless they say so. PET-MAD ran with D3 dispersion. The slab is Al56Co56, with its lowest 56 atoms held, in a cell of 1.60 nm² by 27.5 Å, with a dipole correction. Its k-mesh is 2×2 shifted for structures and 2×2 shifted for energies, which are extrapolated from a Gaussian smearing of 0.2 eV. Each energy had a search for lower electronic states. rev-vdW-DF2's also tested for a magnet, and the other methods have spin only where it found one. In a bond or a structure the slab's atoms are marked (s) and the layer's (l), and z is from the slab's highest atom under the layer alone. Atoms count as bonded within 1.22 times the sum of their covalent radii plus 0.1 Å, and hollows of different stacking aren't told apart. Wavenumbers are with the slab held still, so by the reduced mass the stretch of a bond to one of its atoms is too low, by up to about half where that atom is much the lighter. The layer is held still too, so the stretch of a heavy atom's bond to one of its light atoms can be several times too low. The layer's copies are spectators, and whatever the equation names is added to them. Every structure has that same count, which stay whole on the slab but are arranged anew, and its energy is taken against the layer alone, as its own search arranged it, which needn't be the lowest way. What is added can squeeze the spectators into the rest of a small cell, which can cost more than on a wide face at this coverage. Only a metal atom that is added, bare or in a complex, may bond to spectators, and not if one of its ligands is their like. Any other bond to one counts as another species, and so as another step. Whether such a layer would form, or last at a process's temperature, isn't tested here.", "the_layer_alone_in_rev-vdW-DF2": {"copies_by_their_bonds": {"C to 1 Al and 2 Co": 3}}, "known_errors": ["Against 9 binding energies of H, O and small molecules on Ru, Rh and Ir, derived from measurements, the mean absolute error was 0.33 eV (29% of the mean size) in rev-vdW-DF2, 0.49 (43%) in r²SCAN+rVV10, 0.33 (29%) in optB88-vdW and 0.29 (25%) in RPBE. In rev-vdW-DF2, all of them were too strong. RPBE's error is mostly that of NH₃ and two alkanes, which it binds too weakly or not at all. In rev-vdW-DF2, 7 differences between them of over 0.2 eV (0.61 on average) were 25% off, and 100% had the right sign. So rev-vdW-DF2 missed our pass mark (0.2 eV and 25%, with differences under 50% off and 85% right in sign). Trends between faces are barely tested. No measured case had a halogen, a precursor or a large ligand, or was on Mo or a compound.", "In all 26 whole reactions that were checked against tabulated enthalpies (of metal halides, carbonyls and RuO₄), all four methods put the way from the gaseous precursor to the film too far uphill, by a mean 1.6 to 1.9 eV a molecule (47% to 57% of the mean size). Their spread doesn't show this error, and how it's shared among the steps is unknown.", "That check is of clean faces. Among spectators only two values were checked, water's binding among O on Ru and CO's barrier to burning among O on Rh (with 0.44 of a layer, against the measured 0.5), and the mean absolute error was 0.18 eV (20% of the mean size) in rev-vdW-DF2, 0.33 (37%) in r²SCAN+rVV10, 0.18 (21%) in optB88-vdW and 0.27 (30%) in RPBE. These are too few for a pass.", "A lower arrangement may exist. A fragment that is no step's reactant has seldom had such a start.", "Of 161 random states and tops on covered faces, a search twice as long from another seed found one lower by over 0.1 eV for 29 (18%), by 1.12 eV at most, and only a higher one for 25. It found one for 1 of the 2 that had none.", "In 14 random cases with no spin in the narrower cells, VASP's r²SCAN+rVV10 gave the saddles' heights over their two ends within 0.008 eV of this program's on average (1.0% of their mean size), and 0.04 eV at worst."], "search": "The learned potential PET-MAD relaxed 56 starts, and then 32 changes to the lowest. The starts brought the free molecule down onto the layer or into a hole in it, or took its poses from the clean face, so a lower form may lie behind a barrier. Another learned potential relaxed the lowest again. DFT relaxed 5 of the proposed structures.", "reaction": "Co(EtCp)2(g) → Co(EtCp)2*", "its_energy_eV": {"covered": {"rev-vdW-DF2": -1.54, "r²SCAN+rVV10": -1.44, "optB88-vdW": -1.61, "RPBE": 0.52, "range": "2.13 eV, 167% of their mean size (0.17 eV without RPBE)", "signs": "differ, but only by RPBE's"}, "clean": {"rev-vdW-DF2": -1.73, "r²SCAN+rVV10": -1.8, "optB88-vdW": -1.65, "RPBE": 0.12}}, "rise_from_the_clean_face_eV": {"rev-vdW-DF2": 0.19, "r²SCAN+rVV10": 0.36, "optB88-vdW": 0.04, "RPBE": 0.4, "range": "0.36 eV, 145% of their mean size (0.32 eV without RPBE)", "signs": "agree"}, "in_rev-vdW-DF2": {"bonded": "C to 1 Co; C to 1 Al and 2 Co; H to 1 Co", "bonded_on_the_clean_face": "C to 1 Co; C to 1 Al and 2 Co; H to 1 Co", "bonds_to_the_slab_Å": {"C28–Co(s)": [2.16], "C30–Co(s)": [2.09, 2.2], "C30–Al(s)": [2.38], "H31–Co(s)": [1.69]}, "own_bonds_Å": {"C2–C6": 1.53, "Co1–C9": 2.08, "C6–C9": 1.5, "Co1–C10": 2.07, "C9–C10": 1.43, "Co1–C12": 2.06, "C10–C12": 1.43, "Co1–C14": 2.05, "C12–C14": 1.43, "Co1–C16": 2.06, "C9–C16": 1.44, "C14–C16": 1.43, "C18–C22": 1.53, "Co1–C25": 2.02, "C22–C25": 1.5, "Co1–C26": 2.0, "C25–C26": 1.43, "Co1–C28": 2.14, "C26–C28": 1.45, "Co1–C30": 2.31, "C28–C30": 1.5, "C30–H31": 1.19, "Co1–C32": 2.01, "C25–C32": 1.43, "C30–C32": 1.5}, "bader_charge_e": -0.26, "bader_charges_e": {"Co1": 0.68, "C2": 0.03, "C6": 0.06, "C9": -0.09, "C10": -0.12, "C12": -0.11, "C14": -0.1, "C16": -0.11, "C18": 0.03, "C22": 0.07, "C25": -0.07, "C26": -0.12, "C28": -0.2, "C30": -0.38, "C32": -0.22}, "work_function_eV": {"the_layer_alone": 4.07, "with_it": 3.38}, "moment_of_the_cell_μB": 0.42, "wavenumbers_cm-1": "43 48 53 65 73 82 101 112 117 122 166 186 209 221 246 265 277 285 330 355 364 388 409 437 472 475 550 559 576 611 615 713 762 767 782 795 800 809 815 819 828 849 873 886 888 908 972 980 1012 1026 1036 1038 1045 1046 1058 1059 1075 1166 1192 1196 1215 1246 1250 1257 1294 1301 1333 1338 1354 1357 1361 1365 1384 1407 1419 1436 1439 1448 1450 1455 1458 2024 2890 2892 2915 2931 2943 2946 2993 3003 3009 3034 3061 3106 3114 3120 3129 3138 3148", "to_the_nearest_spectators_Å": ["H4–H(l) 2.14", "H7–H(l) 2.34", "H4–H(l) 2.45"], "structure_Å": "Co1 0.00 0.00 3.87; C2 -3.75 -0.81 4.11; H3 -3.46 0.13 3.62; H4 -4.63 -1.19 3.59; H5 -4.04 -0.58 5.15; C6 -2.62 -1.84 4.07; H7 -2.94 -2.76 4.59; H8 -2.44 -2.14 3.02; C9 -1.33 -1.37 4.68; C10 -0.04 -1.97 4.50; H11 0.17 -2.82 3.85; C12 0.92 -1.22 5.25; H13 1.99 -1.41 5.28; C14 0.24 -0.15 5.90; H15 0.69 0.61 6.53; C16 -1.15 -0.24 5.56; H17 -1.93 0.44 5.88; C18 -1.77 3.40 4.08; H19 -2.41 3.35 3.18; H20 -2.12 2.65 4.80; H21 -1.92 4.40 4.52; C22 -0.31 3.19 3.71; H23 -0.02 3.95 2.96; H24 0.35 3.35 4.58; C25 0.00 1.87 3.09; C26 1.28 1.25 2.97; H27 2.21 1.62 3.41; C28 1.20 0.10 2.09; H29 1.88 -0.75 2.19; C30 -0.21 0.00 1.57; H31 -0.71 -1.09 1.62; C32 -0.93 1.02 2.40; H33 -2.01 1.17 2.37; Co(s) 1.21 0.49 -0.03; Al(s) -1.08 1.43 -0.12; Co(s) -0.96 -1.08 -0.06; H(l) -5.88 -2.77 2.85; H(l) -1.58 -4.64 4.31; H(l) -6.26 0.54 4.18"}, "doubts": ["Some of these results are doubtful; see the notes after them."], "notes_on_the_results": {"doubts": ["Co(EtCp)2* has a moment, but r²SCAN+rVV10 would make the whole slab a magnet. So that method ran without spin, and its energy includes rev-vdW-DF2's change with spin, of -0.00 eV.", "Co(EtCp)2* had the program's warning on its electronic state: unconfirmed state."]}, "run_times": ["a search for a fragment's layers with the learned potential PET-MAD (255 atoms): 10,666 s on 16 vCPUs (AMD EPYC).", "anneals by molecular dynamics, and relaxations with a learned potential, and not DFT (151 atoms): 133 s on one shared H100.", "relaxations with a learned potential, and not DFT, 2 runs (151 to 184 atoms): 3 to 5 s each on one shared H100.", "rev-vdW-DF2 relaxation of a slab in our DFT code, 9 runs (151 to 184 atoms): 169 to 3,108 s each on 16 vCPUs (AMD EPYC).", "rev-vdW-DF2 single point on a slab in our DFT code, with a search for lower electronic states, 6 runs (151 to 184 atoms): 50 to 2,728 s each on 16 vCPUs (AMD EPYC).", "a search for a fragment's poses with the learned potential PET-MAD (145 atoms): 1,789 s on 16 vCPUs (AMD EPYC).", "a search for a fragment's poses among spectators with the learned potential PET-MAD, 2 runs (184 atoms): 790 to 845 s each on 16 vCPUs (AMD EPYC).", "r²SCAN+rVV10 single point on a slab in our DFT code, with a search for lower electronic states, 2 runs (151 to 184 atoms): 214 to 295 s each on 16 vCPUs (AMD EPYC).", "optB88-vdW single point on a slab in our DFT code, with a search for lower electronic states, 2 runs (151 to 184 atoms): 69 to 2,427 s each on 16 vCPUs (AMD EPYC).", "RPBE single point on a slab in our DFT code, with a search for lower electronic states, 2 runs (151 to 184 atoms): 49 to 2,090 s each on 16 vCPUs (AMD EPYC).", "rev-vdW-DF2 force constants of an adsorbate by finite differences in our DFT code, 6 runs (184 atoms): 1,611 to 4,041 s each on 16 vCPUs (AMD EPYC, Intel Xeon)."]}